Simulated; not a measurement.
{"material": "Pm-3m VRh₃(100) on P4/mmm BaNb₇O₉(001)", "family": "joints between two conductors", "design": {"substrate": "BaNb7O9", "film": "VRh3", "fit": 1}, "method": "One abrupt interface between two stoichiometric slabs in vacuum, at 0 K, with the film strained to the substrate. Indices are on the axes of each space group's standard setting. Each crystal was relaxed beforehand in r²SCAN+rVV10 in VASP. The learned potential PET-MAD ranked its faces and endings, and with D3 chose the arrangement, and but for magnetic metals and some other magnets set the film's thinning and inner displacements and each slab's far face, which DFT holds as they are. r²SCAN+rVV10 in our DFT code (PAW, 480 eV, dipole correction) relaxed up to 6 Å on each side of the interface, and the same atoms of each slab alone, for up to three pairs of endings. The values are those of the pair with the highest work of separation less the cost of its two cuts, which is the potential's less what the bare slabs gain in DFT.", "check_against_measurements": {"summary": "The works were compared with published values for 30 pairs. The 6 pairs of solid elements, whose values rest on estimated surface energies, were 0.27 J/m² off (root mean square), but the 24 of a metal on a carbide, nitride or boride, mostly measured as liquid drops and then raised by 28% (the median by which the solid metals' calculated surface energies exceed their liquids' measured surface tensions), were 1.3 J/m² too high on average, and their differences hardly beat predicting none (1.15 against 1.26 J/m²). The work functions of 41 faces, nearly all of elements, were 0.31 eV off, and 0.11 eV too low on average. Works between other compounds, and the distance, are unchecked. About a fifth of the library was added after this comparison: most of its magnets, ordered alloys and semimetals, every crystal of over 24 atoms, and those with Pr, Nd or a noble gas.", "properties": {"work of separation": {"bar": "missed, with an error in a change of 1.18 J/m², against a bar of 0.45 and 1.44 for predicting no change", "least_change_taken_as_resolved": "1.45 J/m²"}, "contact potential": {"bar": "missed, with an error in a change of 0.41 eV, against a bar of 0.30 and 0.82 for predicting no change", "least_change_taken_as_resolved": "0.45 eV"}}}, "warnings": ["Nothing tests how far the two crystals would react in time, or whether this interface could be grown. Other faces, endings or oxygen contents can give very different values."], "substrate": {"formula": "BaNb7O9", "space_group": "P4/mmm", "lattice_lengths_A": [4.191, 4.191, 12.408], "face": "(001)", "cells_in_the_ending": 1, "outer_planes_before_relaxing": "NbO₂, Nb₂O at 2.1 Å", "on_the_relaxed_bare_face": "each element's outermost atom lies at a depth of 0.0 Å for O, 0.1 Å for Nb and 10.2 Å for Ba", "bare_work_function_eV": 3.02}, "film": {"formula": "VRh3", "space_group": "Pm-3m", "lattice_lengths_A": [3.769, 3.769, 3.769], "face": "(100)", "cells_in_the_ending": 1, "outer_planes_before_relaxing": "VRh, Rh₂ at 1.9 Å", "on_the_relaxed_bare_face": "each element's outermost atom lies at a depth of 0.0 Å for Rh and 0.2 Å for V", "note": "The lattice lengths are the unstrained crystal's, and the bare levels the strained film's.", "bare_work_function_eV": 5.03}, "fit": "5 cells of VRh₃(100) on 4 of BaNb₇O₉(001), with [02-1] along [100], in 70.3 Å² and 148 atoms; the film is strained by −0.5% and −0.5% in the plane and +0.6% along its normal", "values": {"work_of_separation_J_per_m2": 2.1, "shortest_distance_across_A": 2.09, "contact_potential_eV": 2.01}, "standard_errors": {}, "definitions": {"work_of_separation_J_per_m2": "The energy to part the interface into two relaxed slabs, with the film still strained.", "shortest_distance_across_A": "The shortest distance between an atom of the substrate and one of the film.", "contact_potential_eV": "The film's work function less the substrate's, on the bare faces that join."}, "search": ["the learned potential PET-MAD, with D3's dispersion, relaxed 32 placings of 4 pairs of endings, and has a work of separation of 2.26 J/m² for this one", "BaNb₇O₉ ends, before relaxing and in one cell of its face, in NbO₂, Nb₂O at 2.1 Å", "VRh₃ ends, before relaxing and in one cell of its face, in VRh, Rh₂ at 1.9 Å"], "other_endings": ["in the same DFT with VRh₃ ending in Rh₂, VRh at 1.9 Å, which ranks 0.18 J/m² behind: contact potential +1.66 eV and work of separation 1.92 J/m², with a bare work function of 4.68 eV for VRh₃ and Rh–Nb nearest across (its joined cell's furthest atom, of Nb, moved 0.38 Å)", "in the same DFT with BaNb₇O₉ ending in BaO, NbO₂ at 2.0 Å and VRh₃ ending in Rh₂, VRh at 1.9 Å, which ranks 0.87 J/m² behind: contact potential +3.48 eV and work of separation 1.25 J/m², with a bare work function of 1.21 eV for BaNb₇O₉, a bare work function of 4.68 eV for VRh₃ and Rh–O nearest across (its joined cell's furthest atom, of Rh, moved 0.18 Å)"], "bonding": "shortest distance across 2.09 Å (V–O, the film's atom first); contacts within 1.17 times their covalent radii and 0.7 Å of both atoms' shortest: V–O 5.7 per nm² at 2.09–2.10 Å, Rh–O 5.7 per nm² at 2.23 Å, Rh–Nb 7.1 per nm² at 2.46–2.80 Å, V–Nb 1.4 per nm² at 2.60 Å", "structure": {"cell_A": [[8.382, 0.0, 0.0], [0.0, 8.382, 0.0], [0.0, 0.0, 40.32]], "symbols": "Ba O O O Nb Nb Nb O Nb O O O Nb Nb Nb O O Ba O O O Nb Nb Nb O Nb O O O Nb Nb Nb O O Ba O O O Nb Nb Nb O Nb O O O Nb Nb Nb O O Ba O O O Nb Nb Nb O Nb O O O Nb Nb Nb O O Rh Rh V Rh Rh Rh V Rh Rh Rh V Rh Rh Rh V Rh Rh Rh V Rh Rh Rh V Rh Rh Rh V Rh Rh Rh V Rh Rh Rh V Rh Rh Rh V Rh Rh Rh V Rh Rh Rh V Rh Rh Rh V Rh Rh Rh V Rh Rh Rh V Rh Rh Rh V Rh Rh Rh V Rh Rh Rh V Rh Rh Rh V Rh Rh Rh V Rh", "substrate_atoms": 68, "positions_from_the_learned_potential_A": [[0.0, 0.0, 7.47], [2.09, 2.1, 7.37], [8.38, 2.1, 9.3], [2.09, 0.0, 9.3], [2.1, 2.1, 9.41], [8.38, 2.09, 11.41], [2.1, 8.38, 11.41], [0.0, 8.38, 11.49], [2.1, 2.1, 13.46], [0.0, 2.09, 13.52], [2.1, 0.0, 13.56], [0.02, 0.01, 15.6], [8.29, 2.08, 15.65], [2.15, 8.31, 15.7], [2.1, 2.1, 17.87], [0.01, 1.91, 17.69], [2.44, 0.02, 17.82], [0.0, 4.19, 7.47], [2.09, 6.29, 7.37], [8.38, 6.29, 9.3], [2.09, 4.19, 9.3], [2.1, 6.29, 9.41], [8.38, 6.28, 11.41], [2.1, 4.19, 11.41], [0.0, 4.19, 11.49], [2.1, 6.29, 13.67], [0.0, 6.3, 13.56], [2.08, 4.19, 13.56], [8.37, 4.21, 15.6], [0.08, 6.33, 15.7], [2.06, 4.26, 15.71], [2.1, 6.29, 17.69], [8.37, 6.62, 17.82], [1.77, 4.18, 17.82], [4.19, 0.0, 7.47], [6.28, 2.1, 7.37], [4.19, 2.1, 9.3], [6.28, 0.0, 9.3], [6.29, 2.1, 9.41], [4.19, 2.09, 11.41], [6.29, 8.38, 11.41], [4.19, 8.38, 11.49], [6.29, 2.1, 13.62], [4.19, 2.1, 13.52], [6.28, 8.38, 13.52], [4.21, 8.37, 15.6], [4.29, 2.12, 15.65], [6.27, 0.09, 15.65], [6.29, 2.1, 17.75], [4.2, 2.27, 17.69], [6.11, 0.01, 17.69], [4.19, 4.19, 7.47], [6.28, 6.29, 7.37], [4.19, 6.29, 9.3], [6.28, 4.19, 9.3], [6.29, 6.29, 9.41], [4.19, 6.28, 11.41], [6.29, 4.19, 11.41], [4.19, 4.19, 11.49], [6.29, 6.29, 13.46], [4.19, 6.28, 13.56], [6.29, 4.2, 13.52], [4.18, 4.18, 15.6], [4.13, 6.24, 15.71], [6.31, 4.09, 15.65], [6.3, 6.29, 17.87], [4.21, 5.96, 17.82], [6.47, 4.2, 17.69], [0.43, 5.45, 32.95], [6.3, 6.28, 32.95], [7.98, 7.12, 31.25], [7.13, 4.61, 31.17], [0.43, 5.45, 29.27], [6.3, 6.28, 29.28], [7.97, 7.12, 27.42], [7.14, 4.61, 27.42], [0.43, 5.45, 25.53], [6.3, 6.28, 25.53], [7.97, 7.1, 23.7], [7.12, 4.63, 23.65], [0.36, 5.45, 21.77], [6.3, 6.28, 21.63], [8.14, 7.05, 19.82], [7.11, 4.49, 19.77], [2.11, 2.09, 32.95], [7.98, 2.93, 32.95], [1.27, 3.77, 31.25], [0.43, 1.25, 31.17], [2.11, 2.09, 29.27], [7.97, 2.93, 29.28], [1.27, 3.77, 27.42], [0.43, 1.26, 27.42], [2.11, 2.09, 25.53], [7.97, 2.93, 25.53], [1.29, 3.77, 23.7], [0.45, 1.27, 23.65], [2.11, 2.09, 21.63], [8.03, 2.95, 21.8], [1.35, 3.94, 19.82], [0.32, 1.27, 19.77], [5.46, 3.77, 32.95], [2.95, 4.61, 32.95], [4.62, 5.45, 31.25], [3.78, 2.93, 31.17], [5.46, 3.77, 29.27], [2.94, 4.61, 29.28], [4.62, 5.45, 27.42], [3.78, 2.93, 27.42], [5.46, 3.77, 25.53], [2.94, 4.61, 25.53], [4.63, 5.47, 23.7], [3.76, 2.91, 23.65], [5.44, 3.82, 21.8], [2.94, 4.54, 21.77], [4.46, 5.53, 19.82], [3.9, 2.92, 19.77], [7.14, 0.42, 32.95], [4.62, 1.26, 32.95], [6.3, 2.09, 31.25], [5.46, 7.96, 31.17], [7.14, 0.42, 29.27], [4.62, 1.25, 29.28], [6.3, 2.09, 27.42], [5.46, 7.96, 27.42], [7.14, 0.42, 25.53], [4.62, 1.26, 25.53], [6.3, 2.1, 23.66], [5.47, 7.94, 23.65], [7.16, 0.36, 21.8], [4.57, 1.23, 21.79], [6.3, 2.09, 20.38], [5.48, 8.07, 19.77], [3.78, 7.12, 32.95], [1.27, 7.96, 32.95], [2.95, 0.42, 31.25], [2.1, 6.28, 31.17], [3.78, 7.12, 29.27], [1.27, 7.96, 29.28], [2.94, 0.42, 27.42], [2.11, 6.28, 27.42], [3.78, 7.12, 25.53], [1.27, 7.96, 25.53], [2.93, 0.42, 23.7], [2.11, 6.28, 23.62], [3.85, 7.12, 21.77], [1.27, 8.03, 21.77], [2.86, 0.26, 19.82], [2.11, 6.29, 20.14]], "relaxed_positions_A": [[0.0, 0.0, 7.47], [2.09, 2.1, 7.37], [8.38, 2.1, 9.3], [2.09, 0.0, 9.3], [2.1, 2.1, 9.41], [8.38, 2.09, 11.41], [2.1, 8.38, 11.41], [0.0, 8.38, 11.49], [2.1, 2.09, 13.57], [-0.0, 2.08, 13.51], [2.11, -0.0, 13.55], [0.01, 0.0, 15.57], [8.36, 2.08, 15.63], [2.13, 8.37, 15.68], [2.1, 2.09, 17.8], [0.01, 1.91, 17.64], [2.39, 0.01, 17.78], [0.0, 4.19, 7.47], [2.09, 6.29, 7.37], [8.38, 6.29, 9.3], [2.09, 4.19, 9.3], [2.1, 6.29, 9.41], [8.38, 6.28, 11.41], [2.1, 4.19, 11.41], [0.0, 4.19, 11.49], [2.1, 6.29, 13.57], [0.0, 6.3, 13.55], [2.08, 4.19, 13.55], [8.38, 4.2, 15.57], [0.01, 6.32, 15.68], [2.07, 4.2, 15.69], [2.1, 6.29, 17.68], [8.38, 6.58, 17.78], [1.8, 4.18, 17.78], [4.19, 0.0, 7.47], [6.28, 2.1, 7.37], [4.19, 2.1, 9.3], [6.28, 0.0, 9.3], [6.29, 2.1, 9.41], [4.19, 2.09, 11.41], [6.29, 8.38, 11.41], [4.19, 8.38, 11.49], [6.29, 2.09, 13.58], [4.19, 2.11, 13.51], [6.27, 8.38, 13.51], [4.2, 8.37, 15.57], [4.21, 2.11, 15.63], [6.27, 0.02, 15.63], [6.29, 2.09, 17.75], [4.18, 2.27, 17.64], [6.11, -0.01, 17.64], [4.19, 4.19, 7.47], [6.28, 6.29, 7.37], [4.19, 6.29, 9.3], [6.28, 4.19, 9.3], [6.29, 6.29, 9.41], [4.19, 6.28, 11.41], [6.29, 4.19, 11.41], [4.19, 4.19, 11.49], [6.29, 6.29, 13.57], [4.19, 6.27, 13.55], [6.3, 4.19, 13.51], [4.18, 4.19, 15.57], [4.18, 6.25, 15.68], [6.3, 4.17, 15.63], [6.29, 6.29, 17.8], [4.2, 5.99, 17.78], [6.47, 4.2, 17.64], [0.42, 5.45, 32.95], [6.29, 6.28, 32.95], [7.97, 7.12, 31.24], [7.12, 4.61, 31.16], [0.42, 5.45, 29.27], [6.29, 6.28, 29.27], [7.97, 7.12, 27.42], [7.13, 4.61, 27.42], [0.42, 5.45, 25.52], [6.29, 6.28, 25.52], [7.97, 7.11, 23.69], [7.11, 4.63, 23.64], [0.35, 5.44, 21.74], [6.29, 6.28, 21.6], [8.13, 7.03, 19.81], [7.12, 4.48, 19.76], [2.1, 2.09, 32.95], [7.97, 2.93, 32.95], [1.26, 3.77, 31.24], [0.42, 1.25, 31.16], [2.1, 2.09, 29.27], [7.96, 2.93, 29.27], [1.26, 3.77, 27.42], [0.42, 1.25, 27.42], [2.1, 2.09, 25.52], [7.97, 2.93, 25.52], [1.28, 3.77, 23.7], [0.44, 1.27, 23.64], [2.1, 2.09, 21.6], [8.03, 2.95, 21.76], [1.35, 3.93, 19.8], [0.29, 1.26, 19.76], [5.45, 3.77, 32.95], [2.94, 4.61, 32.95], [4.62, 5.45, 31.24], [3.77, 2.93, 31.16], [5.45, 3.77, 29.27], [2.93, 4.61, 29.27], [4.61, 5.45, 27.42], [3.77, 2.93, 27.42], [5.45, 3.77, 25.52], [2.94, 4.61, 25.52], [4.61, 5.46, 23.69], [3.75, 2.91, 23.64], [5.43, 3.83, 21.76], [2.94, 4.54, 21.74], [4.45, 5.54, 19.8], [3.9, 2.93, 19.76], [7.13, 0.42, 32.95], [4.61, 1.25, 32.95], [6.29, 2.09, 31.24], [5.45, 7.96, 31.16], [7.13, 0.42, 29.27], [4.61, 1.25, 29.27], [6.29, 2.09, 27.42], [5.45, 7.96, 27.42], [7.13, 0.42, 25.52], [4.61, 1.25, 25.52], [6.29, 2.09, 23.65], [5.47, 7.94, 23.64], [7.15, 0.35, 21.76], [4.55, 1.23, 21.76], [6.29, 2.09, 20.35], [5.46, 8.09, 19.76], [3.77, 7.12, 32.95], [1.26, 7.96, 32.95], [2.94, 0.42, 31.24], [2.1, 6.28, 31.16], [3.77, 7.12, 29.27], [1.26, 7.96, 29.27], [2.94, 0.42, 27.42], [2.1, 6.28, 27.42], [3.77, 7.12, 25.52], [1.26, 7.96, 25.52], [2.92, 0.41, 23.69], [2.1, 6.28, 23.62], [3.84, 7.13, 21.74], [1.25, 8.03, 21.74], [2.84, 0.26, 19.81], [2.1, 6.28, 20.14]], "largest_force_eV_per_A": 0.077}, "run_times": ["structure search with the learned potential PET-MAD and D3 (148 atoms): 221 s on 16 vCPUs (AMD EPYC).", "r²SCAN+rVV10 relaxation of a slab in our DFT code, 7 runs (68 to 148 atoms): 105 to 729 s each on 16 vCPUs (AMD EPYC, Intel Xeon).", "r²SCAN+rVV10 single point of a slab in our DFT code, 7 runs (68 to 148 atoms): 44 to 544 s each on 16 vCPUs (Intel Xeon)."]}